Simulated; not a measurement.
{"material": "amorphous Ge₂₉Si₂₈Te₄₃", "family": "selector and phase-change alloys", "design": {"base": "Te", "second": "Ge", "second_percent": 29, "third": "Si", "third_percent": 28, "fourth": null, "fourth_percent": 0}, "nominal_atomic_percent": {"Ge": 29.0, "Si": 28.0, "Te": 43.0}, "method": "One cell of this glass, which learned potentials quenched from the melt and DFT then relaxed. One cell's values scatter about the glass's. The melts were cooled under a load, which was chosen to bring six trial glasses near their measured densities. So fast a quench leaves more disorder than a real glass has, and the composition may really crystallise or unmix. VASP then calculated the cells in r²SCAN+rVV10 at one k-point, without spin. A cell counts as relaxed if no force is over 0.15 eV/Å. A learned potential proposes how the ions follow a strain or a field, and directions in which it slides are pinned. That can leave one cell's modulus a fifth too high. The moduli are Voigt's averages, an upper bound. Neighbours are counted within 0.4 Å of the sum of their covalent radii but not across four-membered rings, and their means are over the atoms. The mean bond length averages each kind of bond's median. The formation energy is from the elements' crystals and molecules, whose runs had their own cutoff and k-meshes, with no correction. The electrons' responses are plain r²SCAN's. The spectrum is of independent electrons on a finer mesh, with the empty bands raised by HSE06's shift. Tauc's line is fitted where α is 100,000 to 400,000 per cm. The index is at 1550 nm, from that spectrum alone. The index leaves out the defects' absorption, below the Tauc gap or under 0.25 eV in r²SCAN. A nearly gapless cell's index can be a fifth from the others'.", "check_against_measurements": {"summary": "Against measurements on chalcogenide films and glasses, this method's mean error, and its root-mean-square error in a change, were: density 3% low and 4% (32 cases, and 1 with no value); Young's modulus 14% low and 20% (32 cases); index 7% high and 11% (18 cases); dielectric constant κ 4% high and 24% (8 cases, and 2 with no value); Tauc gap 22% low and 29% (27 cases). Over amorphous materials of all sorts, they were 1% high and 2% for 50 bond lengths, and 1% high and 13% for 53 coordination numbers. Between like materials the Tauc gap did no better than predicting no change. There were too few cases to judge dielectric constant κ. No formation energy or thermal conductivity was compared.", "properties": {"density": {"bar": "met", "least_change_taken_as_resolved": "10%"}, "Young's modulus": {"bar": "missed, with an error in a change of 20%, against a bar of 13% and 44% for predicting no change", "least_change_taken_as_resolved": "22%"}, "refractive index": {"bar": "missed, with an error in a change of 11%, against a bar of 3.5% and 22% for predicting no change", "least_change_taken_as_resolved": "13%"}, "mean bond length": {"bar": "missed, with an error in a change of 2.7% among films, against a bar of 2% and 22% for predicting no change", "least_change_taken_as_resolved": "4%"}, "mean coordination number": {"bar": "missed, with an error in a change of 13% (15% among films), against a bar of 10% and 69% for predicting no change", "least_change_taken_as_resolved": "17%"}}, "failed": {"Tauc gap, between like materials": "an error in a change of 29%, against a bar of 9% and 24% for predicting no change"}}, "atoms_in_the_cell": {"Ge": 29, "Si": 28, "Te": 43}, "density_g_per_cm3": 4.644, "youngs_modulus_gpa": 30.044, "mean_coordination": 3.14, "mean_bond_length_angstrom": 2.543, "formation_energy_ev_per_atom": 0.077, "static_dielectric_constant": 17.035, "refractive_index": 3.776, "tauc_gap_ev": 0.768, "bulk_modulus_gpa": 23.284, "shear_modulus_gpa": 11.691, "electronic_dielectric_constant": 11.781, "hse06_gap_between_levels_at_gamma_ev": 0.885, "failures": [], "structure_from_the_learned_potential": {"cubic_cell_side_angstrom": 14.442, "positions_angstrom": {"Ge": [[3.485, 5.604, 2.986], [3.473, 5.232, 7.556], [9.161, 13.665, 7.178], [4.708, 3.849, 13.372], [13.209, 10.141, 6.797], [11.376, 0.588, 10.128], [6.072, 10.191, 5.423], [12.178, 2.721, 11.421], [6.115, 0.021, 13.24], [1.501, 7.733, 5.624], [8.302, 11.242, 13.273], [5.303, 12.681, 2.203], [9.062, 10.257, 2.71], [11.052, 0.843, 7.686], [2.237, 11.307, 4.332], [10.734, 2.433, 3.742], [1.005, 4.564, 11.691], [9.193, 14.01, 10.831], [7.243, 10.531, 7.559], [13.597, 3.993, 7.462], [2.028, 8.92, 3.47], [10.12, 7.133, 5.882], [13.313, 12.601, 3.568], [5.544, 5.935, 6.128], [13.933, 7.048, 10.403], [12.756, 10.607, 9.246], [12.824, 12.896, 14.41], [1.64, 10.617, 14.314], [4.504, 0.751, 11.507]], "Si": [[12.651, 0.29, 6.018], [6.085, 12.081, 12.865], [11.242, 3.217, 7.707], [6.145, 7.889, 4.786], [4.36, 2.039, 1.995], [9.781, 11.824, 11.459], [5.229, 11.534, 10.749], [8.434, 0.38, 12.952], [9.488, 11.307, 7.568], [7.643, 14.063, 8.985], [6.088, 12.301, 8.701], [5.326, 4.102, 2.666], [1.562, 14.32, 1.507], [13.644, 7.815, 6.288], [11.894, 11.958, 12.406], [8.602, 3.447, 0.968], [3.075, 13.251, 3.01], [13.978, 0.291, 2.636], [0.096, 11.697, 5.414], [1.952, 5.745, 1.175], [5.015, 2.441, 9.776], [10.34, 10.515, 9.603], [7.169, 8.624, 9.021], [7.033, 11.568, 3.672], [3.861, 10.801, 6.046], [2.386, 1.949, 0.75], [13.896, 9.364, 10.976], [5.899, 0.435, 1.19]], "Te": [[8.999, 2.812, 13.007], [1.988, 5.159, 5.179], [0.529, 3.652, 1.191], [5.171, 8.963, 10.605], [1.901, 6.362, 9.851], [6.529, 3.843, 4.825], [3.487, 1.038, 4.206], [11.112, 13.428, 4.516], [2.473, 2.041, 12.617], [10.316, 3.946, 9.912], [4.508, 8.036, 2.736], [2.988, 8.84, 7.469], [12.817, 10.929, 1.688], [9.4, 8.259, 10.207], [14.295, 2.776, 9.749], [0.936, 13.213, 13.715], [3.276, 2.566, 7.942], [13.087, 5.817, 12.476], [1.802, 9.879, 11.695], [0.372, 13.704, 6.903], [4.063, 12.97, 7.276], [13.585, 2.144, 4.433], [12.387, 7.085, 4.276], [8.376, 9.155, 0.312], [0.552, 7.809, 1.512], [7.115, 1.987, 8.454], [3.223, 6.116, 13.519], [12.258, 0.818, 0.873], [7.428, 6.349, 7.894], [7.989, 1.467, 2.399], [10.757, 10.03, 5.797], [3.146, 13.007, 10.952], [7.453, 13.7, 5.067], [12.267, 9.481, 12.875], [12.504, 6.469, 8.211], [4.578, 11.004, 0.201], [5.432, 4.651, 10.897], [8.431, 7.666, 3.631], [13.26, 12.953, 10.438], [9.207, 13.167, 0.345], [10.715, 4.438, 1.884], [6.731, 5.222, 0.849], [9.925, 4.102, 5.784]]}}, "structure_relaxed_by_dft": {"cubic_cell_side_angstrom": 14.416, "positions_angstrom": {"Ge": [[3.329, 5.675, 2.902], [3.43, 5.314, 7.563], [9.181, 13.666, 7.164], [4.649, 3.854, 13.432], [13.212, 10.183, 6.748], [11.418, 0.545, 10.052], [6.0, 10.291, 5.449], [12.161, 2.669, 11.322], [6.153, 0.015, 13.174], [1.492, 7.977, 5.411], [8.371, 11.218, 13.27], [5.372, 12.753, 2.261], [9.063, 10.367, 2.742], [11.058, 0.862, 7.621], [2.395, 11.443, 4.471], [10.792, 2.545, 3.687], [0.909, 4.469, 11.687], [9.255, 14.021, 10.829], [7.252, 10.5, 7.561], [13.569, 3.896, 7.291], [2.002, 9.3, 3.296], [9.995, 7.166, 5.989], [13.399, 12.527, 3.592], [5.431, 6.07, 6.039], [13.882, 7.004, 10.302], [12.742, 10.6, 9.177], [12.961, 12.725, 14.401], [0.832, 9.486, 0.956], [4.526, 0.573, 11.365]], "Si": [[12.661, 0.338, 5.943], [6.157, 12.034, 12.923], [11.219, 3.238, 7.661], [6.076, 8.02, 4.708], [4.363, 2.091, 1.901], [9.845, 11.825, 11.478], [5.285, 11.427, 10.822], [8.473, 0.422, 12.932], [9.486, 11.309, 7.551], [7.699, 14.059, 9.019], [6.177, 12.279, 8.804], [5.216, 4.198, 2.586], [1.677, 14.17, 1.509], [13.624, 7.883, 6.141], [11.975, 11.866, 12.379], [8.525, 3.518, 0.943], [3.174, 13.329, 3.121], [14.085, 0.213, 2.606], [0.215, 11.753, 5.47], [1.78, 5.647, 1.061], [5.013, 2.424, 9.772], [10.349, 10.551, 9.584], [7.214, 8.549, 8.97], [7.059, 11.699, 3.761], [3.855, 10.931, 6.255], [2.435, 1.802, 0.628], [13.944, 9.337, 10.83], [5.918, 0.479, 1.148]], "Te": [[9.065, 2.844, 12.992], [1.891, 5.339, 5.161], [0.536, 3.452, 0.973], [5.234, 8.864, 10.59], [1.907, 6.29, 9.891], [6.508, 4.0, 4.705], [3.584, 1.197, 4.21], [11.143, 13.373, 4.473], [2.475, 1.86, 12.492], [10.317, 3.986, 9.87], [4.408, 8.116, 2.643], [2.645, 9.057, 7.541], [12.773, 10.676, 1.816], [9.47, 8.252, 10.15], [14.275, 2.755, 9.613], [1.093, 12.677, 13.957], [3.251, 2.624, 7.966], [12.975, 5.815, 12.373], [1.778, 9.877, 11.561], [0.43, 13.818, 6.886], [4.221, 13.116, 7.422], [13.644, 2.154, 4.353], [12.152, 7.169, 4.259], [8.501, 9.145, 0.35], [14.173, 7.031, 1.487], [7.022, 1.927, 8.315], [3.17, 6.153, 13.464], [12.331, 0.669, 0.87], [7.332, 6.246, 7.91], [7.932, 1.532, 2.389], [10.734, 10.049, 5.778], [3.083, 12.687, 10.986], [7.44, 13.855, 5.15], [12.316, 9.371, 12.787], [12.59, 6.418, 8.003], [4.663, 11.113, 0.31], [5.539, 4.589, 10.979], [8.399, 7.765, 3.658], [13.315, 12.935, 10.394], [9.272, 13.19, 0.353], [10.605, 4.579, 1.87], [6.645, 5.301, 0.762], [9.828, 4.09, 5.741]]}}, "run_times": ["melt and quench on a learned NEP in LAMMPS, and an anneal on PET-MAD-S 1.6, 6 runs (100 atoms): 748 to 1,297 s each on 4 vCPUs (AMD EPYC, Intel Xeon).", "r²SCAN+rVV10 relaxation in VASP, 6 runs (100 atoms): 532 to 1,060 s each on 16 vCPUs (AMD EPYC).", "r²SCAN response to a field in VASP, 4 runs (100 atoms): 1,809 to 2,609 s each on 16 vCPUs (AMD EPYC).", "r²SCAN+rVV10 force constants in VASP, 4 runs (100 atoms): 351 to 636 s each on 16 vCPUs (AMD EPYC, Intel Xeon).", "r²SCAN+rVV10 elastic constants in VASP, 6 runs (100 atoms): 795 to 1,401 s each on 16 vCPUs (AMD EPYC).", "HSE06 levels in VASP, 4 runs (100 atoms): 154 to 217 s each on 16 vCPUs (AMD EPYC, Intel Xeon).", "r²SCAN optical spectrum in VASP, 4 runs (100 atoms): 428 to 657 s each on 16 vCPUs (AMD EPYC, Intel Xeon)."]}